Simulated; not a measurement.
{"formula": "Y5Ir", "space_group": "C2/m", "property": "orbital make-up of the electronic states", "method": {"name": "r²SCAN, with Löwdin's projections of the states", "program": "our DFT code", "known_error": "In our tests on 61 crystals, our DFT code and VASP agreed within 0.05 eV on a centre and 1 point on a share nine times in ten, but another choice of orbitals often changes a share by 10 to 60% of itself, and typically moves a centre by 0.1 eV, or by 0.3 for an early metal's d and 0.7 for a metal's p."}, "notes": ["Our DFT code projects the states on free atoms' orbitals, made orthogonal by Löwdin's method, and our own script averages over energy, so counts and shares are approximate.", "The values leave out spin–orbit coupling.", "The remaining notes are on the crystal's structure and ground state.", "r²SCAN can give a metal moments that are too large, or that the real one lacks, and can choose the wrong order."], "structure": {"cell": {"a": 12.282, "b": 3.627, "c": 8.502, "beta": 112.7}, "sites": [["Y", "2a", 0, 0, 0], ["Y", "4i", 0.3346, 0, 0.2141], ["Y", "4i", 0.3711, 0, 0.6219], ["Ir", "2c", 0, 0, 0.5]], "relaxed_in": "r²SCAN", "starting_structure": "a calculated one from the Alexandria database"}, "values": {"filled_shells": null, "shares_at_the_fermi_level_percent": null}, "ground_state": {"method": "r²SCAN", "program": "our DFT code", "energy_above_hull_meV_per_atom": 98, "magnetic_order": "antiferromagnetic"}, "notes_on_the_results": {"notes": ["A run for this analysis departs from the ground state's: a moment differs by 0.75 μB. So one of the two isn't converged, or they are in different states. For that reason its figures, which follow, don't count as the crystal's values. Filled states per atom, of the shells that this analysis covers, with their centre, and in brackets their mean energies around the 10% and the 90% mark: Y 4d, 2.0 electrons at −1.34 eV (−3.18 to −0.22); Ir 5d, 8.1 electrons at −2.71 eV (−3.29 to −1.67). Energies are from the Fermi level, and states are counted down to −12 eV, or −17 for Y 4d. A shell may have gaps between its marks, and a little weight in a distant band can pull either one far out. The d shell of Y is wide enough to take in part of its neighbours' states, so its count can be too high.", "A run for this analysis departs from the ground state's: a moment differs by 0.75 μB. So one of the two isn't converged, or they are in different states. For that reason its figures, which follow, don't count as the crystal's values. States at the Fermi level, per eV and per atom of each element: Y 4d 0.636 and Ir 5d 0.240. So the states there are 79% Y 4d, 6% Ir 5d and 15% in other orbitals. The d shell of Y is wide enough to take in part of its neighbours' states, so its share can be too high. All the states, of both spins, per eV and atom: 0.671 at the Fermi level. Below it they average 1.052 over 0.3 eV and 0.932 over 1.5 eV, and above it 0.793 and 1.139. Within 1.5 eV of the Fermi level, and averaged over about 0.1 eV, that density is highest (1.53) at +1.45 eV. It is lowest (0.67) at the Fermi level."]}, "run_times": {"this_property": ["Our DFT code, r²SCAN single point with density of states (12 atoms, 200 k-points, 864-point k-mesh for the density of states, spin-polarised): 11 min on 16 vCPUs (AMD EPYC).", "Our DFT code, r²SCAN single point with density of states (12 atoms, 525 k-points, 864-point k-mesh for the density of states, spin-polarised): 25 min on 32 vCPUs (Intel Xeon).", "Together these used 16 vCPU-hours."]}}